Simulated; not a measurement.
{"film": "amorphous InGaZnO₄ (cooled at 3 K/ps)", "defect": "one added O", "series": "Added O atoms in amorphous InGaZnO₄ (cooled at 3 K/ps), from site to site", "method": "Plane-wave PAW DFT in our DFT code, at the one k-point (¼, ¼, ¼) and at the film's own fixed lattice. r²SCAN found the structures, with the middle of a smooth cutoff at 330 eV in the searches and then at 540 eV. HSE06, DD-PBE0 and HISS are single points at those structures, at 510 eV. DD-PBE0 has 1/ε∞ = 0.275 of exact exchange, by the film's calculated ε∞, and HISS is a double range-separated hybrid. An even number of electrons was relaxed without spin, and then tested for a lower magnetic state in r²SCAN, but in the hybrids only at a peroxide's saddles with a narrow gap. \"HSE06, relaxed\" is no single point, but has each structure converged again in HSE06. At each charge DFT relaxed starting structures about the site. Where a first round of those gave a form of the wanted sort, with an even number of electrons, a learned potential proposed more. The lowest form of that sort was taken, which needn't be the lowest in the cell. Where hops were searched, it then settled, step by step, into any lower minimum that it reaches with its charge kept, either over less than 0.2 eV or, if that minimum is no hop away, by a way no higher than its lowest hop. The film wasn't annealed about it. At −2 the added O is an oxide ion like the rest, and is taken to be the one that is left over when all O are matched to the perfect film's sites by the least movement. At 0 two O are bonded, as a peroxide. The first starts lay within about 3.5 Å of the chosen O, and were followed wherever they relaxed to. The charge −1, which has one hole within 4.2 Å of the added O, was searched from their forms. A single hole counts as trapped if two atoms have at least 0.45 of its spin in r²SCAN, by Hirshfeld's moments. r²SCAN tends to spread a hole, and to distort the film too little about it. It may find none where a hybrid would, and the hybrids' single points may bind one too weakly. That, or a missed form, would make the correlation energy U too low. So a hole was also relaxed in HSE06 directly, with the metals pushed back from one O near the defect, and the spin set there. It began from r²SCAN's lowest minimum, or from the form with no hole, and r²SCAN's starts may include its result. In \"HSE06, relaxed\", levels and comparisons between sites take the lower of the two forms, unless that hole went over 4.2 Å away. Where it's over 0.1 eV the lower, those comparisons leave out the other methods' values that involve this charge, as a film's means always do. They leave out those values in every method where HSE06's hole didn't stay at the defect, and r²SCAN's lies over 0.2 eV above one that spread or went elsewhere. A formation energy has the Fermi level at the same method's conduction edge, counts O from ½O₂ at rest, and has Kumagai and Oba's correction for a charge's images. A level (q/q′) is the Fermi level at which those charges' lowest forms tie. Unless they say otherwise, levels are counted from the same method's conduction edge in the perfect cell, with its atoms at rest, so a positive one is in the band. The valence edge is that cell's highest filled level, and a level under it means that the holes would rather be in the band. Two charges' forms may lie at different places, and what is calculated from both then includes the energy of that move. The edges are from a 2×2×2 mesh through Γ. Electrons that spread over more than a quarter of the atoms are the band's, and give no value. Atoms' charges and spins, lengths and harmonic wavenumbers are r²SCAN's, the last with all but the defect's own atoms held. A free energy adds the ideal gases, those atoms' modes and an O₂'s spin states, less the chosen O's three modes for each O of the film that those atoms include or replace, and no other change in the film's vibrations or edges. To see whether the glass itself had relaxed, each of r²SCAN's forms was undone and relaxed, which can miss a gain. A form one hop away wasn't, and may include one. It's the end of a hop that was recorded, and others may end lower. In, Ga and Zn count as bonded to O, F or N within 2.65, 2.35 and 2.5 Å, and to Cl within 0.35 more. Two anions are bonded within 2.1 Å, or 2.3 with Cl. A metal's count of O leaves out an added O₂. Its bond to O is broken or made if it passes that length by 0.15 Å on both sides. Coordinates are in Å from the middle of the defect's anions, or from the O that has most of a lone hole, as are a form's distances to the chosen site and to other forms. The film's change leaves out any atom that is added or taken out, with its bonds.", "film's_making": "The film is modelled by 8 cubic, periodic and stoichiometric cells of 168 atoms, with no surface and no hydrogen of their own. A learned potential cooled each from a melt, at 3 K/ps from 1,900 to 700 K, at no pressure. r²SCAN relaxed the cells to zero pressure, though a cube keeps a shear stress of about 1 GPa, and aged them: it put a vacancy (neutral, and +2) or a proton at each O, or a hydride beside each metal atom, relaxed, undid that and relaxed again, and kept any form that was over 0.04 eV lower with no O–O or metal–metal bond. A wider search can still find lower ones. A sputtered or ALD film isn't made so, and its structure may differ.", "known_errors": "At 30 sites of ten such defects in three compositions, r²SCAN's search was repeated with up to twice the starts and other random shakes. Of their 55 forms, 51 kept their energy within 0.05 eV. The other four differed by 0.3 to 0.5 eV (20 to 35% of r²SCAN's mean gap), two each way, so a search can miss a lower form. In cells four times as large, relaxed again in r²SCAN at the lower cutoff and with no new search, 55 formation energies moved by 0.13 eV, and 39 levels by 0.12 (root mean squares; both about 9% of that gap). Those of charged added O, of two holes and of two trapped electrons moved by up to 0.5. At the same structures, 16 r²SCAN levels differed in VASP by 0.04 eV, and 47 formation energies by 0.08 (root mean squares; 3 and 6% of that gap). From each method's conduction edge, 27 two-electron levels of added O, and of N, F or Cl in an O's place, lay on average 0.60 eV higher in r²SCAN than in the RPA with G₀W₀'s edge, and 0.42 higher in HSE06 (20 and 14% of G₀W₀'s gap). DD-PBE0's and HISS's differed from the RPA's by 2 and 4% of it (root mean squares).", "lab_check": "No energy or level of this defect in an amorphous film was compared with a measurement, so those and their trends with composition are unchecked. We found no sound measured energy of a peroxide of In, Ga or Zn. In crystals, the enthalpies of making Li₂O₂, SrO₂ and BaO₂ from their metals' oxides and O₂ were compared with measured ones, at 298 K and with r²SCAN's harmonic modes. HSE06's were too high by 0.29 eV for each added O (a root mean square; 49% of their size), which misses our bar of 0.2 eV, DD-PBE0's by 49%, HISS's by 41% and r²SCAN's by 27%. HSE06's changes between metals were off by 17% of the measured changes, within our bar of 50%. HSE06's gap of amorphous InGaZnO₄ is 21% under measured ones, and DD-PBE0's and HISS's are 8 to 9% over.", "cell": {"atoms": "In24 Ga24 Zn24 O96", "side_Å": 12.9, "film's_density_g/cm³": 5.88}, "site": "cell 7, site 114, an O that was chosen at random, apart from its cell's others", "cell's_gap_eV": {"r²SCAN": 1.55, "HSE06": 2.64, "DD-PBE0": 3.58, "HISS": 3.56, "HSE06, relaxed": 2.7}, "calculated_static_permittivity_in_the_correction": 12.8, "charges": [{"charge": "0", "starting_structures": "45", "it_is": "a peroxide ion", "bonds": ["O–O at 1.465 Å"], "its_anions": [{"atom": "O", "its_metals_(and_how_many_O_each_has)": "Ga at 2.01 Å (5 O), In at 2.19 Å (4 O), In at 2.30 Å (7 O)", "Bader_charge_e": -0.78}, {"atom": "O", "its_metals_(and_how_many_O_each_has)": "Zn at 1.96 Å (5 O), In at 2.42 Å (6 O)", "Bader_charge_e": -0.65}], "from_the_chosen_site_Å": 2.82, "film's_change": {"furthest_move": "Zn by 0.58 Å", "move_over_0.5_Å": "1 Zn", "bonds_broken": "1 Zn–O", "bonds_made": "1 Zn–O"}, "atoms_within_3.5_Å_xyz": "O 0.49 -0.51 0.17; O -0.49 0.51 -0.17; Ga 0.41 -1.09 2.10; Zn -0.30 1.71 -1.71; O -1.02 0.11 2.39; In 2.38 -0.55 -0.93; In -0.19 -2.49 -0.78; In -2.64 -0.27 -0.98; O -1.98 -2.01 0.28; O -1.27 -1.35 -2.23; O 1.71 0.86 -2.32; Ga -0.54 1.87 2.42; O 1.18 2.27 1.84; O 1.21 -2.63 1.29; O -2.25 1.80 -1.35; O 1.85 -2.43 -1.56", "its_own_atoms'_wavenumbers_cm⁻¹": [870, 549, 437, 369, 317, 253], "highest_filled_Kohn–Sham_level,_where_it's_over_the_valence_edge_and_lies_at_the_defect,_from_the_conduction_edge_eV": {"r²SCAN": -1.19, "HSE06, relaxed": -2.38}, "formation_energy_eV": {"r²SCAN": 1.02, "HSE06": 1.16, "DD-PBE0": 1.12, "HISS": 0.91, "HSE06, relaxed": 1.16}, "to_add_for_a_free_energy_eV": {"against": "0.2 bar of O₂"}}, {"charge": "−1", "starting_structures": "10, of which 7 spread the hole over many atoms", "its_anions": [{"atom": "O", "its_metals_(and_how_many_O_each_has)": "Zn at 1.95 Å (4 O), Zn at 2.06 Å (5 O)", "Bader_charge_e": -0.9, "spin": 0.68}], "atoms_with_at_least_0.1_of_the_hole's_spin": [{"atom": "O", "its_metals_(and_how_many_O_each_has)": "Zn at 1.95 Å (4 O), Zn at 2.06 Å (5 O)", "Bader_charge_e": -0.9, "spin": 0.68, "is_the_defect's_own_atom": true}, {"atom": "O", "its_metals_(and_how_many_O_each_has)": "Ga at 1.88 Å (5 O), Zn at 1.93 Å (4 O), Ga at 1.96 Å (5 O)", "Bader_charge_e": -1.23, "spin": 0.15, "from_the_first_Å": 2.49, "is_the_defect's_own_atom": false}, {"atom": "O", "its_metals_(and_how_many_O_each_has)": "Zn at 1.94 Å (4 O), Zn at 2.00 Å (4 O), In at 2.15 Å (6 O), Zn at 2.18 Å (5 O)", "Bader_charge_e": -1.22, "spin": 0.12, "from_the_first_Å": 2.46, "is_the_defect's_own_atom": false}], "from_the_chosen_site_Å": 6.87, "film's_change": {"furthest_move": "O by 0.84 Å", "move_over_0.5_Å": "2 O and 1 Zn", "bonds_broken": "2 Zn–O", "bonds_made": "1 In–O and 1 Zn–O"}, "atoms_within_3.5_Å_xyz": "O 0.00 0.00 0.00; Zn 0.96 0.12 1.69; Zn -1.90 -0.66 -0.44; O -0.45 -1.95 -1.42; O -0.05 1.77 1.75; Zn 1.24 -1.27 -2.11; Ga 0.01 2.86 0.12; Zn 2.52 1.14 -1.11; Ga -1.87 1.33 1.96; Zn 0.11 -3.05 0.14; O -2.88 0.14 1.05; O 1.83 2.61 -0.16; O 2.98 -0.72 -1.10; O -1.42 -2.71 1.29; O 1.53 0.56 -2.90; O -0.57 2.75 -1.81; O -2.67 0.75 -1.90; O 2.82 -0.38 1.82; O -1.98 2.81 0.34", "formation_energy_eV": {"r²SCAN": 0.25, "HSE06": 0.47, "DD-PBE0": 0.05, "HISS": 0.0, "HSE06, relaxed": 0.44}, "of_which_the_images'_correction_in_r²SCAN_eV": 0.12, "the_hole_as_it_relaxed_in_HSE06_directly,_with_that_method's_lengths_and_spins": {"its_anions": [{"atom": "O", "its_metals_(and_how_many_O_each_has)": "Zn at 1.97 Å (4 O), Zn at 2.07 Å (5 O)", "spin": 0.76}], "atoms_with_at_least_0.1_of_the_hole's_spin": [{"atom": "O", "its_metals_(and_how_many_O_each_has)": "Zn at 1.97 Å (4 O), Zn at 2.07 Å (5 O)", "spin": 0.76, "is_the_defect's_own_atom": true}, {"atom": "O", "its_metals_(and_how_many_O_each_has)": "Ga at 1.87 Å (5 O), Zn at 1.93 Å (4 O), Ga at 1.95 Å (5 O)", "spin": 0.13, "from_the_first_Å": 2.47, "is_the_defect's_own_atom": false}], "from_the_chosen_site_Å": 6.86, "from_the_other_charges'_forms_Å": {"0": 6.6, "−2": 3.2}, "film's_change": {"furthest_move": "O by 0.83 Å", "move_over_0.5_Å": "2 O", "bonds_broken": "2 Zn–O", "bonds_made": "1 In–O and 1 Zn–O"}, "formation_energy_eV": {"HSE06, relaxed": 0.44}}}, {"charge": "−2", "starting_structures": "39", "it_is": "an oxide ion", "its_anions": [{"atom": "O", "its_metals_(and_how_many_O_each_has)": "Ga at 1.94 Å (5 O), Zn at 2.01 Å (4 O), Zn at 2.05 Å (5 O), Zn at 2.13 Å (6 O)", "Bader_charge_e": -1.3}], "from_the_chosen_site_Å": 5.45, "film's_change": {"furthest_move": "O by 1.11 Å", "move_over_0.5_Å": "3 O", "bonds_broken": "1 Ga–O and 1 Zn–O", "bonds_made": "1 In–O and 3 Zn–O"}, "atoms_within_3.5_Å_xyz": "O 0.00 0.00 0.00; Ga -0.67 0.56 -1.73; Zn 0.16 -2.00 -0.01; Zn 1.74 0.99 -0.45; Zn 0.12 1.02 1.87; O 1.03 0.23 -2.44; O 1.50 -0.43 2.24; O -0.95 2.36 -1.31; O -1.47 -2.28 -0.91; O 1.31 2.47 1.02; O -2.58 0.25 -1.48; O -1.66 1.97 1.73; Ga -2.86 -1.32 -0.07; O 1.93 -2.72 -0.08; O 3.30 -0.19 -0.42; O -1.14 -0.29 3.26", "its_own_atoms'_wavenumbers_cm⁻¹": [509, 446, 359], "formation_energy_eV": {"r²SCAN": -0.56, "HSE06": -0.62, "DD-PBE0": -1.44, "HISS": -1.46, "HSE06, relaxed": -0.69}, "of_which_the_images'_correction_in_r²SCAN_eV": 0.42, "to_add_for_a_free_energy_eV": {"against": "0.2 bar of O₂"}}], "between_the_charges'_forms_in_r²SCAN_Å": {"0 and −1": 6.6, "0 and −2": 5.3, "−1 and −2": 3.2}, "levels_from_the_conduction_edge_eV": {"(0/−2)": {"r²SCAN": -0.79, "HSE06": -0.89, "DD-PBE0": -1.28, "HISS": -1.19, "HSE06, relaxed": -0.93}, "(0/−1)": {"r²SCAN": -0.77, "HSE06": -0.69, "DD-PBE0": -1.07, "HISS": -0.91, "HSE06, relaxed": -0.72}, "(−1/−2)": {"r²SCAN": -0.81, "HSE06": -1.1, "DD-PBE0": -1.49, "HISS": -1.46, "HSE06, relaxed": -1.13}}, "those_levels_over_the_valence_edge_eV": {"(0/−2)": {"r²SCAN": 0.76, "HSE06": 1.75, "DD-PBE0": 2.3, "HISS": 2.37, "HSE06, relaxed": 1.77}, "(0/−1)": {"r²SCAN": 0.78, "HSE06": 1.96, "DD-PBE0": 2.51, "HISS": 2.65, "HSE06, relaxed": 1.98}, "(−1/−2)": {"r²SCAN": 0.74, "HSE06": 1.54, "DD-PBE0": 2.09, "HISS": 2.1, "HSE06, relaxed": 1.57}}, "correlation_energy_U,_the_second_electron's_level_less_the_first's_eV": {"r²SCAN": -0.04, "HSE06": -0.41, "DD-PBE0": -0.42, "HISS": -0.55, "HSE06, relaxed": -0.41}, "stablest_of_these_charges_at_the_conduction_edge,_before_any_hop": {"r²SCAN": "−2", "HSE06": "−2", "DD-PBE0": "−2", "HISS": "−2", "HSE06, relaxed": "−2"}, "those_methods_agree_on_it": true, "notes": ["At charge 0, this is the form into which it settled while its hops were searched, 0.10 eV under the first search's lowest in r²SCAN."], "note_on_the_runs": "A run of rough relaxations has up to four, with the time of all and the steps of the longest.", "run_times": ["rough r²SCAN relaxations of a search, in our DFT code, 39 runs (168 to 169 atoms): 126 to 2,400 s each on 4 vCPUs (AMD EPYC, AMD EPYC 9755, Intel Xeon).", "relaxations with a learned potential, and not DFT, 2 runs (169 atoms): 5 to 6 s each on one shared H100.", "r²SCAN relaxation and single point, in our DFT code, 7 runs (168 to 169 atoms): 175 to 904 s each on 8 vCPUs (AMD EPYC, AMD EPYC 9755, Intel Xeon).", "single points in HSE06, DD-PBE0, HISS, with the search for lower states, in our DFT code, 6 runs (169 atoms): 42 to 138 s each on one H100.", "HSE06 relaxation and single point, in our DFT code, 7 runs (169 atoms): 23 to 77 s each on one H100.", "r²SCAN force constants by finite differences, in our DFT code, 4 runs (168 to 169 atoms): 211 to 1,253 s each on 8 vCPUs (AMD EPYC, AMD EPYC 9755, Intel Xeon).", "the molecule O₂ in each method, in our DFT code (2 atoms): 256 s on 8 vCPUs (AMD EPYC).", "rough r²SCAN relaxations of a search, in our DFT code (168 atoms): 84 s on 8 vCPUs (AMD EPYC).", "single points in HSE06, DD-PBE0, HISS, with the search for lower states, in our DFT code (168 atoms): 48 s on one H200.", "HSE06 relaxation and single point, in our DFT code (168 atoms): 33 s on one H200.", "single points in r²SCAN, HSE06, DD-PBE0, HISS, with the search for lower states, in our DFT code (168 atoms): 124 s on one H200.", "single points in HSE06, with the search for lower states, in our DFT code (168 atoms): 36 s on one H200."]}